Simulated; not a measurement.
{"formula": "PdTeSe", "space_group": "P3m1", "property": "one free layer's structure and bands, and the energy to peel it off the crystal", "method": {"name": "r²SCAN+rVV10", "program": "dft", "known_error": "In our tests its exfoliation energies lay within the wide scatter of measurements for three crystals and 35% under the one measurement for a fourth, the gaps of 11 monolayers were on average a fifth narrower than tunnelling spectra give on a substrate (which itself narrows them), and the ionisation energies of three dichalcogenides were within 0.15 eV of the usual values on a substrate, so that with the narrow gaps their affinities came out 0.4 to 0.6 eV too large, while wide-gap BN's ionisation energy was 1.5 eV too small."}, "notes": ["Energies are for each Å² that the layer has in the crystal.", "A layer's two faces differ, and the crystal's layers all point one way, so the free layer's energy includes that of the field across it, which the crystal lacks.", "The layer is polar, so its ionisation energies and affinities are for its lower face and then its upper one, by the heights in its structure.", "The layer's values leave out spin–orbit coupling, which can narrow a gap by several tenths of an eV, and move its edges, where they have Te states.", "The shortest contact between the crystal's layers is Te–Se.", "The layer was relaxed with about 14 Å of vacuum between its images, keeping its symmetry, and wasn't tested for distortions or unstable vibrations. Its cell is converged to about 0.3% by its stress, with any steps made between relaxations in fixed cells.", "The space group and the ground state are the bulk crystal's, as are the sizes of the errors in the later notes, though their warnings about the method hold for the layer too."], "caution": "Some of these results are doubtful; see the notes after them.", "structure": {"free_layer": {"layer_group_in_its_standard_setting": "p3m1", "cell": {"a": 3.819, "b": 3.819, "gamma": 120.0}, "columns": ["element", "x", "y", "height_Å"], "atoms": [["Pd", 0.0, 0.0, -0.068], ["Te", 0.6667, 0.3333, 1.365], ["Se", 0.3333, 0.6667, -1.365]], "relaxed_in": "r²SCAN+rVV10"}, "bulk_crystal": {"cell": {"a": 3.908, "c": 4.984}, "sites": [["Pd", "1a", 0, 0, 0], ["Te", "1b", "1/3", "2/3", 0.2824], ["Se", "1c", "2/3", "1/3", 0.746]], "relaxed_in": "r²SCAN+rVV10", "starting_structure": "a calculated one from the Materials Project"}}, "values": {"exfoliation_energy_meV_per_Å2": 40.7, "exfoliation_energy_meV_per_atom": 179, "layer_band_gap_eV": 0.47, "layer_gap_is_direct": false, "layer_least_direct_gap_eV": 0.97, "layer_valence_top_at": "Γ", "layer_conduction_bottom_at": "a point 0.8 of the way from Γ to K", "layer_ionisation_energy_eV": [5.66, 4.79], "layer_electron_affinity_eV": [5.19, 4.32], "layer_step_in_vacuum_level_eV": 0.87, "layer_magnetic_order": "none", "layer_thickness_between_outermost_nuclei_Å": 2.73, "layer_strain_when_freed_percent": -2.3, "layer_spacing_in_the_crystal_Å": 4.98, "shortest_contact_between_layers_Å": 3.23}, "ground_state": {"method": "r²SCAN+rVV10", "program": "dft", "energy_above_hull_meV_per_atom": 0, "magnetic_order": "none"}, "notes_on_the_results": {"notes": ["Where the edges lie is less sure than the gap, since other valleys may come close.", "The layer's gap in HSE06 isn't given, since that is set up only for a layer with a gap of its own whose two faces' vacuum levels differ by under 0.5 eV.", "In the DFT code's r²SCAN+rVV10, with no dipole correction, the layer's gap is 0.19 eV with spin–orbit coupling and 0.47 eV without. Without the dipole correction, the field of the layer's images can move both these results, so neither can be set against the 0.47 eV that it has with that correction.", "The gap with spin–orbit coupling isn't given as a value, since its run lacks a dipole correction."]}, "run_times": {"this_property": ["r²SCAN+rVV10 single point, 9 runs (3 atoms): from 7 s (64 k-points, cell with vacuum) to 26 s (14×14×14 k-mesh) on 4 vCPUs (AMD EPYC), summing to 2.6 min.", "r²SCAN+rVV10 single point (3 atoms, 14×14×14 k-mesh): 21 s on 16 vCPUs (AMD EPYC).", "r²SCAN+rVV10 relaxation in a fixed cell, 4 runs (3 atoms, 196 k-points, cell with vacuum): from 12 s (5 steps) to 15 s (4 steps) on 4 vCPUs (AMD EPYC), summing to 55 s.", "r²SCAN+rVV10 single point with band energies, 6 runs (3 atoms, 64 k-points, cell with vacuum): from 11 s (bands at 32 k-points) to 18 s (bands at 63 k-points) on 4 vCPUs (AMD EPYC), summing to 82 s.", "r²SCAN+rVV10+SOC single point with band energies (3 atoms, 98 k-points, bands at 12 k-points, cell with vacuum): 17 s on 4 vCPUs (AMD EPYC).", "r²SCAN+rVV10+SOC single point with band energies (3 atoms, 98 k-points, with a search for the band edges over many further k-points, cell with vacuum): 8 s on 16 vCPUs (AMD EPYC).", "Together these used 28 vCPU-minutes."]}}